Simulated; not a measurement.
{"formula": "LuPd2Sn", "space_group": "Fm-3m", "property": "Mössbauer parameters", "of": {"nucleus": "119Sn"}, "method": {"name": "r²SCAN", "program": "dft", "known_error": "In our tests its isomer shifts missed 27 measured ones by 0.12 mm/s on average, and its splittings were typically a quarter off, and too large for tin(II)."}, "notes": ["The parameters are for atoms at rest. Velocities are for the γ ray of 23.87 keV.", "The isomer shift is against CaSnO₃ or SnO₂, from the density at the nucleus by a straight line that is fitted to the measured shifts of 27 sites. How well it ranks similar crystals hasn't been tested.", "The values leave out spin–orbit coupling."], "structure": {"cell": {"a": 6.666}, "sites": [["Lu", "4a", 0, 0, 0], ["Pd", "8c", 0.25, 0.25, 0.25], ["Sn", "4b", 0.5, 0.5, 0.5]], "relaxed_in": "r²SCAN", "starting_structure": "a measured one from the Crystallography Open Database"}, "values": {"sites": {"Sn": {"isomer_shift_mm_per_s": 1.49, "quadrupole_splitting_mm_per_s": 0}}}, "ground_state": {"method": "r²SCAN", "program": "dft", "energy_above_hull_meV_per_atom": 0, "magnetic_order": "none"}, "notes_on_the_results": {"notes": ["By Löwdin's projections, Sn's valence shell holds 1.28 s and 3.02 p electrons. These counts move charge from anions to cations, so they compare only between sites with like neighbours, and to about 0.03 electron. In a few test crystals an s electron was worth about +3.6 mm/s of shift, and a p electron −0.4."]}, "run_times": {"this_property": ["r²SCAN single point with electric field gradients, 2 runs (4 atoms): 12 s (17×17×17 k-mesh) and 34 s (24×24×24 k-mesh) on 4 vCPUs (AMD EPYC).", "r²SCAN single point (4 atoms, 14×14×14 k-mesh): 27 s on 4 vCPUs (Intel Xeon).", "Together these used 4.9 vCPU-minutes."]}}